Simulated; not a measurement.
{"formula": "Ti4AuIn3", "space_group": "P4/mmm", "property": "magnetic ground state among collinear orders", "method": {"name": "r²SCAN", "program": "dft", "known_error": "On metals with no moment on V to Ni or in an f shell in our tests, it told rightly whether a magnet has a net moment or is an antiferromagnet in 4 of 7, gave moments to 7 of 18 that have no magnetic order, and made weak magnets' moments several times too large. Its competing phases and elements may have used any of our builds. Put on one zero, their energies agreed within 0.13 meV per atom in nine of ten, but about one magnetic run in fifty ended in another state."}, "notes": ["The moments are spins alone, and a site's is that within a sphere whose radius is about 0.4 of its atom's shortest bond.", "A label such as Ti1 counts that element's sites, in the structure's order.", "The values with spin–orbit coupling rest on a further run, with no atom moved and the spins started along c. All the others leave it out.", "r²SCAN can give a metal moments that are too large, or that the real one lacks, and can choose the wrong order."], "caution": "Some of these results are doubtful; see the notes after them.", "values": {"magnetic_order": "antiferromagnetic", "kind_of_order_is_decided_in_this_method": true, "net_moment_μB_per_formula_unit": 0.0, "site_moments_μB": {"Ti1": [0.86, -0.86], "Ti2": [0.3, -0.3]}, "with_spin_orbit": {"sizes_of_spin_moments_μB": {"Ti": {"from": 0.31, "to": 0.85}}}, "without_it_on_the_same_k_points": {"sizes_of_spin_moments_μB": {"Ti": {"from": 0.31, "to": 0.86}}}, "list_of_orders": [{"order": "the ground state's order (spins opposed in none of the Ti1–Ti1 pairs at 2.97 Å, all at 3.84 Å, none at 4.20 Å and all of the Ti2–Ti2 pairs at 4.25 Å)", "energy_meV_per_magnetic_atom": -15.4}, {"order": "spins opposed in none of the Ti1–Ti1 pairs at 2.97 Å, none at 3.84 Å, none at 4.20 Å and all of the Ti2–Ti2 pairs at 4.25 Å", "energy_meV_per_magnetic_atom": -12.5}, {"order": "spins opposed in none of the Ti1–Ti1 pairs at 2.97 Å, all at 3.84 Å, none at 4.20 Å and none of the Ti2–Ti2 pairs at 4.25 Å", "energy_meV_per_magnetic_atom": -1.9}, {"order": "parallel spins (0.8 μB on only half of the Ti)", "energy_meV_per_magnetic_atom": 0}, {"order": "spins opposed in all of the Ti1–Ti1 pairs at 2.97 Å, all at 3.84 Å, none at 4.20 Å and all of the Ti2–Ti2 pairs at 4.25 Å", "energy_meV_per_magnetic_atom": 65}]}, "structure": {"cell": {"a": 2.976, "c": 16.736}, "sites": [["Ti", "2g", 0, 0, 0.114], ["Ti", "2g", 0, 0, 0.3725], ["Au", "1c", 0.5, 0.5, 0], ["In", "1d", 0.5, 0.5, 0.5], ["In", "2h", 0.5, 0.5, 0.2443]], "relaxed_in": "r²SCAN", "starting_structure": "a calculated one from the Alexandria database"}, "ground_state": {"method": "r²SCAN", "program": "dft", "energy_above_hull_meV_per_atom": 21}, "notes_on_the_results": {"notes": ["By their coarse meshes of k-points, the list's energies can be several meV off.", "Spins are parallel out to 2.98 Å, and opposed in all of the Ti1–Ti1 pairs at 3.81 Å and in none at 4.21 Å. That leaves out the Ti atoms with smaller moments. The spins form alternating (001) layers, 3.8 to 12.9 Å apart.", "This is the lowest state found from 14 collinear starts. The list's distances and energies, per magnetic atom, are from rougher runs with fewer k-points, on the structure relaxed from parallel spins. With the two compared states relaxed and with the full k-points, this state lies 11.9 meV per magnetic atom below parallel spins. The list leaves out further states, from +18.9 up. The atoms that count as magnetic here are half of the Ti."]}}